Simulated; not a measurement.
{"title": "Selective deposition: binding and first reactions of HfCl₄ [hafnium tetrachloride] on bare Mo(110)", "notation": "A star marks what is bound to the surface.", "series": [{"series": "Selective deposition: HfCl₄ [hafnium tetrachloride] on each surface", "what_changes": "the surface"}, {"series": "Selective deposition: each precursor on bare Mo(110)", "what_changes": "the precursor"}], "method": {"slab": "The slab was cut from the bulk crystal, with 4 atomic layers. The lowest 2 are held at the bulk's places. For this record DFT relaxed all but the 32 held atoms of the slab's 64 (Mo₆₄), in a periodic cell of 10.89 by 10.89 Å at 109° (1.12 nm²) that is 25 Å high.", "dft": "Plane-wave PAW DFT, with a cutoff of 510 eV (around which the plane waves fade out), a 3×3 mesh of k-points centred on Γ, Gaussian smearing of 0.2 eV and a dipole correction. Each gas is one molecule in a box, at the same cutoff. Structures were converged on r²SCAN+rVV10's own forces, to 0.03 eV/Å unless a doubt says otherwise, by our optimiser, in which a learned potential only chooses the next point. Each energy is then a single point with a search for lower electronic states, magnetic ones included. The values in optB88-vdW, rev-vdW-DF2 and RPBE are such single points on r²SCAN+rVV10's structures, and not those methods' own minima or saddles. RPBE has no dispersion term, so can put a state that dispersion binds, as it does a large adsorbed molecule, far too high.", "search_for_poses": "Poses of the whole molecule were proposed by the learned potential PET-MAD-S 1.6.0 and another learned potential, from 208 starts and by brief heating. DFT relaxed 6 of the lowest. The bound state is the lowest that stayed whole, of those and of the reactions' own starts, and a lower one may exist.", "search_for_reactions": "The sorts of reaction were chosen by rule, from the molecule's groups and the face's sites. Each was searched with the potential PET-MAD (PET-MAD-S 1.6, learned from r²SCAN without spin), with D3(BJ) added, from many docked starts at a few sites of each kind and from the lowest poses, by climbing from half-made bonds and by driving them. DFT followed the likeliest paths of the likeliest sorts, going by their tops and by how firmly their products are held. A product is its own path's, and a lower one may lie at another site. A saddle has a negative curvature in DFT, and was followed down on both sides. No barrier was searched for between the gas, the bound state and a path's own start. A lower path, or another reaction altogether, may exist.", "warnings": "The optimiser's points go through the program's interface for dynamics, which can warn of a trajectory's energy whenever the search jumps to an unrelated structure. A real change of electronic state at a given structure shows against its single point, and is then listed as a doubt.", "states": "All of these are r²SCAN+rVV10's, unless a key names another method. An atom's number is its place in the cell, and a bonded neighbour is any atom within about 1.3 times the sum of the covalent radii, which at a saddle can be a mere contact. Energies count from the surface before the step, with any arriving gas far away. An imaginary wavenumber is from DFT's curvature along a direction that the optimiser's model gave, so its size is a lower limit. Where a molecule has no bound empty level, its LUMO is a state of its box. A d band's centre is taken from 10 eV below the Fermi level to 5 eV above. The dipole is the whole cell's, and is positive where its positive end is on top. Positions are those of the molecule and the atoms that hold it, with the vacuum along +z."}, "known_errors": ["This method's transition states missed our check against measurements: r²SCAN+rVV10 put 18 of 19, mostly of small molecules on silicon and metals, lower against the gas than experiments do, and was off by 0.38 eV on average (76% of their mean size, or 3.7 decades in a rate at 250 °C), and rev-vdW-DF2 by 0.30 eV (59%). A second check judged r²SCAN+rVV10's mean errors by pass marks that we fixed beforehand. Its measurements are mostly of small molecules, and its desorptions mostly of weakly bound ones, near 200 K. The 55 free-energy barriers to desorption from metals were 22% off, mostly too high, which passes, but is no better than guessing one value for all (rev-vdW-DF2 was 30% off, mostly too low, and misses). Without Au and Ag r²SCAN+rVV10's error is 32%, which would miss. The 31 on bare oxides and graphite were 18% off, which passes (rev-vdW-DF2 was 29% off, and misses). The 20 prefactors of desorption were 1.5 decades off, mostly too high, which only just passes, but is no better than guessing one value for all. The 16 free-energy barriers to a first reaction on metals were 26% off, mostly too low, which misses (rev-vdW-DF2 was 26% off, mostly too low, and misses). The 14 free-energy barriers to a layer's decomposition on metals were 51% off, mostly too high, which misses, and is no better than guessing one value for all (rev-vdW-DF2 was 50% off, and misses). The worst was four times too high, in a perfect layer that left its fragments no free site, and 3 more layers gave no value. The 10 chances that a precursor reacts at a collision were 4.2 decades off, too high in 8, which misses, and is no better than guessing one value for all (rev-vdW-DF2 was 4.0 decades off, too high in 8, and misses). About half of those references are our estimates from the dose that saturates a face, whereas the calculation is for its best site. The 12 chances that H₂ or CH₄ reacts at a collision with a metal were 1.6 decades off, too high in 12, which passes (rev-vdW-DF2 was 1.0 decades off, too high in 10, and passes). The 43 full layers' densities were 27% off, which misses. On metals the outcome was right for 42 of 43 molecules that react on heating, and 18 of 27 that leave whole, which misses. Another 5 of its slowest cases hadn't ended. No rate was checked for a precursor of Mo, Ru or Hf, on a native oxide, or for any precursor on a layer.", "In r²SCAN+rVV10, 39 bound states moved by 0.02 eV on average (1% of the binding), and by 0.2 eV at most. The tops of 34 fastest reactions moved by 0.11 eV (11% of the barrier): four were lower by 0.1 to 0.5 eV, and three were higher, the worst by 0.8 and 1.2 eV. Once a slower reaction's top fell by 0.5 eV, which made it the fastest. Both searches share their potentials and their rules for sites, so they can miss the same path.", "Outside the rates, energies are electronic ones, extrapolated to no smearing, with no zero-point, thermal or entropy terms and no spin–orbit coupling. They hold for this slab and coverage, and the slab's size wasn't varied for this case.", "The face is one ideal slab, without steps, defects or impurities other than any that its description names, and it carries one such molecule in each cell.", "These are calculated steps on ideal slabs, and no forecast of whether or where a film grows, even where the methods agree. A rule that we built on such steps called 22 of 50 published cases of selective deposition rightly (44%), where always saying “no selectivity” gets 25."], "binding": {"value": {"quantity": "adsorption energy, which is negative where it binds. With its sign turned it's the barrier to desorption, if none lies in the way of adsorption", "eV": {"r²SCAN+rVV10": -3.23, "optB88-vdW": -2.82, "rev-vdW-DF2": -2.88, "RPBE": -0.99}, "agreement": "The slab's 3 methods with dispersion agree on the sign, and span 0.41 eV, or 13% of r²SCAN+rVV10's value. RPBE, without dispersion, has the same sign as r²SCAN+rVV10."}, "relaxed_poses_above_the_lowest_in_r²SCAN+rVV10_eV": "0.00, 0.00, 0.04, 0.11, 0.11, 0.11. These are the relaxations' own energies, before any search for a lower magnetic state.", "held_by": "4 bonds between its Hf and the face's Mo and 6 bonds between its Cl and the face's Mo", "shortest_distances_Å": {"its Hf to the face's Mo": 2.73, "its Cl to the face's Mo": 2.55}, "its_most_stretched_bond": "Hf–Cl, by 17%", "states": {"the surface alone": {"bonded_neighbours_Å": {"Mo49": "10 Mo at 2.65 to 3.15", "Mo54": "10 Mo at 2.65 to 3.14"}, "bader_charges_e": {"Mo49": -0.07, "Mo54": -0.07}, "work_function_eV": 4.74, "d_band_centres_from_the_fermi_level_eV": {"Mo49": -0.34, "Mo54": -0.34}, "dipole_e_Å": 0.08}, "the free molecule": {"bonded_neighbours_Å": {"Hf65": "Cl69 2.30, Cl66 2.30, Cl68 2.30, Cl67 2.30"}, "bader_charges_e": {"Hf65": 2.39}, "homo_lumo_gap_eV": {"r²SCAN+rVV10": 5.88}}, "the bound molecule": {"bonded_neighbours_Å": {"Mo49": "Cl68 2.55, 10 Mo at 2.70 to 3.23, Hf65 2.81", "Mo54": "Cl67 2.57, 10 Mo at 2.63 to 3.23, Hf65 2.73", "Hf65": "Cl69 2.47, Cl68 2.49, Cl66 2.49, Cl67 2.69, Mo54 2.73, Mo49 2.81, Mo53 3.04, Mo50 3.10"}, "bader_charges_e": {"Mo49": 0.07, "Mo54": -0.01, "Hf65": 1.71, "sum over the atoms from the gas": -1.01}, "work_function_eV": 4.31, "dipole_e_Å": 0.32}}, "vibrations": {"method": "r²SCAN+rVV10, harmonic, with imaginary wavenumbers written as negative", "moving_atoms": "Cl4Hf", "zero_point_energy_less_the_reactants_eV": 0.01, "wavenumbers_per_cm": [282, 273, 264, 219, 177, 156, 148, 132, 131, 99, 94, 90, 65, 54, 49]}, "positions_Å": "Mo49 3.60 5.11 12.66; Mo50 2.79 7.69 12.74; Mo53 6.33 5.12 12.65; Mo54 5.47 7.75 12.55; Mo58 8.21 7.67 12.63; Mo59 7.24 10.28 12.56; Hf65 4.71 6.48 14.84; Cl66 6.67 4.98 15.20; Cl67 6.65 8.34 14.75; Cl68 3.25 4.49 15.10; Cl69 2.81 7.97 15.33"}, "reactions": [{"sort": "scission of its Hf–Cl bond", "equation": "HfCl₄ → HfCl₃* + Cl*", "reacting_bonds": {"where_the_path's_search_began": "with only the ligand brought to a Mo atom bonded to ten Mo", "bonds_to_break": ["Hf65–Cl66"], "pairs_that_the_search_drew_together": ["Cl66–Mo49"]}, "outcome": "One saddle was found on the path.", "doubts": ["Some of these results are doubtful; see the notes after them."], "values": [{"quantity": "barrier, from the bound molecule to the highest saddle", "eV": {"r²SCAN+rVV10": 0.05, "optB88-vdW": 0.06, "rev-vdW-DF2": 0.04, "RPBE": 0.07}, "agreement": "The slab's 3 methods with dispersion span 0.02 eV, about a value near zero."}, {"quantity": "energy of the highest saddle, from the reactants apart", "eV": {"r²SCAN+rVV10": -3.18, "optB88-vdW": -2.76, "rev-vdW-DF2": -2.84, "RPBE": -0.92}, "agreement": "The slab's 3 methods with dispersion agree on the sign, and span 0.42 eV, or 13% of r²SCAN+rVV10's value. RPBE, without dispersion, has the same sign as r²SCAN+rVV10."}, {"quantity": "reaction energy with all the products on the surface, from the reactants apart", "eV": {"r²SCAN+rVV10": -3.18, "optB88-vdW": -2.76, "rev-vdW-DF2": -2.85, "RPBE": -0.92}, "agreement": "The slab's 3 methods with dispersion agree on the sign, and span 0.42 eV, or 13% of r²SCAN+rVV10's value. RPBE, without dispersion, has the same sign as r²SCAN+rVV10."}], "notes": ["In the potential, 3 of the 37 paths that were found reached the product with no saddle."], "states": [{"state": "the path's start", "is": "a minimum", "energy_eV": -3.23, "lengths_Å": {"Hf65–Cl66": 2.69, "Cl66–Mo49": 2.57}, "bonded_neighbours_Å": {"Mo49": "Cl66 2.57, 10 Mo at 2.63 to 3.23, Hf65 2.73", "Hf65": "Cl69 2.47, Cl67 2.49, Cl68 2.49, Cl66 2.69, Mo49 2.73, Mo64 2.81, Mo61 3.04, Mo52 3.10", "Cl66": "Mo49 2.57, Mo50 2.72, Mo54 2.98, Hf65 2.69"}, "bader_charges_e": {"Mo49": -0.01, "Hf65": 1.71, "Cl66": -0.69, "sum over the atoms from the gas": -1.01}, "work_function_eV": 4.31, "dipole_e_Å": 0.32, "other_bonds_since_the_reactants": "Mo49–Hf65, Mo50–Cl66, Mo52–Hf65, Mo52–Cl69, Mo54–Cl66, Mo61–Hf65, Mo61–Cl67, Mo64–Hf65 and 1 more formed"}, {"state": "the saddle", "is": "a saddle", "energy_eV": -3.18, "lengths_Å": {"Hf65–Cl66": 3.17, "Cl66–Mo49": 2.56}, "imaginary_wavenumber_per_cm": 25, "bonded_neighbours_Å": {"Mo49": "Cl66 2.56, 10 Mo at 2.66 to 3.22, Hf65 2.76", "Hf65": "Cl67 2.44, Cl69 2.46, Cl68 2.54, Mo64 2.74, Mo49 2.76, Mo52 3.02, Mo61 3.10", "Cl66": "Mo50 2.56, Mo49 2.56, Mo54 2.64"}, "bader_charges_e": {"Mo49": -0.01, "Hf65": 1.64, "Cl66": -0.68, "sum over the atoms from the gas": -1.08}, "work_function_eV": 4.25, "dipole_e_Å": 0.36, "other_bonds_since_the_reactants": "Mo50–Cl66, Mo52–Hf65, Mo52–Cl69, Mo54–Cl66, Mo61–Hf65, Mo61–Cl67, Mo63–Cl68, Mo64–Hf65 and 1 more formed"}, {"state": "the path's end", "is": "a minimum", "energy_eV": -3.18, "lengths_Å": {"Hf65–Cl66": 3.27, "Cl66–Mo49": 2.57}, "bonded_neighbours_Å": {"Mo49": "Cl66 2.57, 10 Mo at 2.67 to 3.22, Hf65 2.78", "Hf65": "Cl67 2.44, Cl69 2.46, Cl68 2.58, Mo64 2.71, Mo49 2.78, Mo52 3.01, Mo61 3.10", "Cl66": "Mo50 2.54, Mo49 2.57, Mo54 2.61"}, "bader_charges_e": {"Mo49": 0.0, "Hf65": 1.63, "Cl66": -0.67, "sum over the atoms from the gas": -1.1}, "work_function_eV": 4.24, "dipole_e_Å": 0.36, "other_bonds_since_the_reactants": "Mo49–Hf65, Mo50–Cl66, Mo52–Hf65, Mo52–Cl69, Mo54–Cl66, Mo61–Hf65, Mo61–Cl67, Mo63–Cl68 and 2 more formed"}], "positions_Å": {"the saddle": "Mo49 3.65 5.15 12.57; Mo50 2.66 7.74 12.63; Mo52 4.56 2.63 12.68; Mo54 5.45 7.66 12.60; Mo61 0.91 5.10 12.71; Mo63 2.76 -0.01 12.64; Mo64 1.78 2.53 12.60; Hf65 2.78 3.79 14.81; Cl66 3.97 6.72 14.58; Cl67 0.87 5.22 15.34; Cl68 1.75 1.47 14.93; Cl69 4.92 2.69 15.29", "the path's end": "Mo49 3.65 5.14 12.59; Mo50 2.66 7.75 12.63; Mo52 4.57 2.63 12.67; Mo54 5.45 7.66 12.60; Mo61 0.92 5.10 12.72; Mo63 2.77 -0.01 12.65; Mo64 1.78 2.53 12.58; Hf65 2.75 3.73 14.81; Cl66 3.98 6.75 14.56; Cl67 0.89 5.20 15.36; Cl68 1.78 1.35 14.86; Cl69 4.91 2.65 15.29"}, "notes_on_the_results": {"doubts": ["Its product is only a shoulder just past the saddle, and no settled form of it was found.", "Its top has no imaginary vibration among the atoms that were moved, so it's very flat, or needs more of the face to move."]}}], "rates": {"about": "Rates are by transition-state theory, from each named method's energies on r²SCAN+rVV10's structures, with a value for each temperature. The spread is the range of the methods' logarithms. rev-vdW-DF2 and optB88-vdW are close kin, so their agreement shows little. Gases are ideal, with their translation, rigid rotation, symmetry number and spin. Calculated vibrations are r²SCAN+rVV10's harmonic ones, of the whole molecule and of the surface's light atoms that it engages. A small imaginary one counts as real, and any under 50 cm⁻¹ is raised to that. Estimated vibrations come from a rule of ours, which turns a gas's rigid motions into soft vibrations and is fitted to calculated ones, so their prefactors are only typical ones. On 919 calculated states, most of them outside that fit, it misses the free energy's thermal part by 12% on average (about 13-fold in a rate at 280 °C), and by far more with bulky ligands, so it's shifted to match a like calculated state where there is one. Every site is taken to cover 0.2 nm², to match the calculated one, to ignore its neighbours and to trap each molecule that strikes it while it's empty. Desorption follows from that by detailed balance. “At once” marks a constant over kT/h, about 10¹³ s⁻¹, where this theory fails and no spread is given. A reaction's rate is how fast an unreacted site is converted for good, if that were its only reaction. A product can fall back until its by-product leaves, or until a further step uses it up, which is assumed to take a second. Only the time that a site spends unreacted is counted, so a rate can exceed that step's. The rate includes the wait for a molecule, so it can't exceed the collisions, and methods that all reach that limit may still differ on the barrier. Tunnelling, other conformers and a weakly bound molecule's free gliding are left out, so the spread isn't the whole error. These are single steps on an ideal face, and not rates of growth.", "celsius": [150, 250, 350, 450], "gas_pressure_Pa": 10, "log10_collisions_with_a_site_per_second": [4.2, 4.1, 4.1, 4.0], "the_whole_molecule": {"vibrations": "calculated", "entropy_of_adsorption_J_per_mol_K_at_250_C_and_1_bar": -176, "desorption": {"log10_prefactor_per_second_at_250_C": 17.1, "arrhenius_activation_energy_eV_at_250_C": {"r²SCAN+rVV10": 3.12, "rev-vdW-DF2": 2.77, "optB88-vdW": 2.71}, "log10_rate_constant_per_second": {"r²SCAN+rVV10": [-20.1, -13.0, -8.2, -4.7], "rev-vdW-DF2": [-15.9, -9.6, -5.3, -2.3], "optB88-vdW": [-15.2, -9.0, -4.9, -1.9], "spread": [4.9, 4.0, 3.3, 2.8]}}, "log10_share_of_sites_taken_if_it_did_not_react": {"r²SCAN+rVV10": [0.0, 0.0, 0.0, 0.0], "rev-vdW-DF2": [0.0, 0.0, 0.0, 0.0], "optB88-vdW": [0.0, 0.0, 0.0, 0.0], "spread": [0.0, 0.0, 0.0, 0.0]}}, "reactions": [{"equation": "HfCl₄ → HfCl₃* + Cl*", "note": "By r²SCAN+rVV10 at 150 °C its product mostly falls back, so its rate rests on the assumed further step, and would be higher if that is quicker, as when its parts move apart on the metal or one of them desorbs.", "vibrations": "calculated and estimated", "over_its_transition_state_from_the_bound_molecule": {"log10_prefactor_per_second_at_250_C": 13.1, "arrhenius_activation_energy_eV_at_250_C": {"r²SCAN+rVV10": 0.09, "rev-vdW-DF2": 0.08, "optB88-vdW": 0.11}, "log10_rate_constant_per_second": {"r²SCAN+rVV10": [12.0, 12.2, 12.4, 12.5], "rev-vdW-DF2": [12.1, 12.3, 12.4, 12.6], "optB88-vdW": [11.9, 12.1, 12.3, 12.4], "spread": [0.2, 0.2, 0.1, 0.2]}}, "log10_reverse_rate_constant_per_second": {"r²SCAN+rVV10": [12.6, 12.7, 12.7, 12.8], "rev-vdW-DF2": [12.5, 12.6, 12.7, 12.8], "optB88-vdW": [12.6, 12.7, 12.8, 12.8], "spread": [0.1, 0.1, 0.1, 0.0]}, "log10_rate_of_first_reaching_its_product_per_site_per_second": {"r²SCAN+rVV10": [4.2, 4.1, 4.1, 4.0], "rev-vdW-DF2": [4.2, 4.1, 4.1, 4.0], "optB88-vdW": [4.2, 4.1, 4.1, 4.0], "spread": [0.0, 0.0, 0.0, 0.0]}, "log10_rate_per_site_per_second": {"r²SCAN+rVV10": [-0.6, -0.5, -0.4, -0.3], "rev-vdW-DF2": [-0.4, -0.3, -0.3, -0.2], "optB88-vdW": [-0.7, -0.6, -0.5, -0.4], "spread": [0.3, 0.3, 0.2, 0.2]}}]}, "run_times": ["placing of the adsorbate's starts, by geometry alone: 2 s on 4 vCPUs (AMD EPYC).", "relaxations with a learned potential, and not DFT, 2 runs (69 atoms): 3 to 17 s each on one shared H100.", "anneals by molecular dynamics, and relaxations with a learned potential, and not DFT, 2 runs (69 atoms): 31 to 52 s each on one shared H100.", "search for poses with the learned potential PET-MAD-S 1.6.0 and D3 (69 atoms): 504 s on 16 vCPUs (AMD EPYC).", "r²SCAN+rVV10 relaxation, with the learned potential PET-MAD choosing the steps, 8 runs (64 to 69 atoms): 90 to 161 s each on 16 vCPUs (AMD EPYC).", "r²SCAN+rVV10 single point, with a search for lower electronic states, 6 runs (64 to 69 atoms): 464 to 785 s each on 16 vCPUs (AMD EPYC, Intel Xeon).", "r²SCAN+rVV10 relaxation of a molecule in the DFT code, with the learned potential PET-MAD choosing the steps (5 atoms): 25 s on 8 vCPUs (AMD EPYC).", "r²SCAN+rVV10 single point of a molecule in the DFT code, with a search for lower electronic states (5 atoms): 30 s on 8 vCPUs (AMD EPYC).", "search for the step's paths with the learned potential PET-MAD and D3(BJ) (69 atoms): 941 s on 16 vCPUs (AMD EPYC).", "r²SCAN+rVV10 search for saddles and their ends in the DFT code, with the learned potential PET-MAD choosing the steps (69 atoms): 3,736 s on 16 vCPUs (AMD EPYC).", "rev-vdW-DF2 single point of a molecule in the DFT code, with a search for lower electronic states (5 atoms): 24 s on 8 vCPUs (AMD EPYC).", "optB88-vdW single point of a molecule in the DFT code, with a search for lower electronic states (5 atoms): 24 s on 8 vCPUs (AMD EPYC).", "RPBE single point of a molecule in the DFT code, with a search for lower electronic states (5 atoms): 12 s on 8 vCPUs (AMD EPYC).", "rev-vdW-DF2 single point, with a search for lower electronic states, 2 runs (64 to 69 atoms): 230 to 312 s each on 16 vCPUs (AMD EPYC).", "optB88-vdW single point, with a search for lower electronic states, 2 runs (64 to 69 atoms): 242 to 311 s each on 16 vCPUs (AMD EPYC).", "RPBE single point, with a search for lower electronic states, 2 runs (64 to 69 atoms): 240 to 342 s each on 16 vCPUs (AMD EPYC).", "rev-vdW-DF2 single points on 3 structures in the DFT code, with a search for lower electronic states (69 atoms): 765 s on 16 vCPUs (AMD EPYC).", "optB88-vdW single points on 3 structures in the DFT code, with a search for lower electronic states (69 atoms): 1,158 s on 16 vCPUs (Intel Xeon).", "RPBE single points on 3 structures in the DFT code, with a search for lower electronic states (69 atoms): 683 s on 16 vCPUs (AMD EPYC).", "r²SCAN+rVV10 force constants by finite differences in the DFT code, 3 runs (69 atoms): 958 to 1,496 s each on 16 vCPUs (AMD EPYC, Intel Xeon).", "r²SCAN+rVV10 force constants by finite differences in the DFT code (5 atoms): 136 s on 8 vCPUs (Intel Xeon)."]}